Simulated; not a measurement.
{"formula": "Cu2Al2SeS3", "space_group": "C2", "property": "point defect", "of": {"defect": "Nd on Cu's site"}, "method": {"name": "r²SCAN supercell at one k-point, searched from several starting structures in PBEsol, corrected for its size, and set against HSE06's band edges, with the 4f electrons of Nd held in the core, as many as Nd³⁺ has", "program": "VASP 6.6.1, with our DFT code for the band edges and the permittivity, and pydefect 0.10.1 for the correction", "known_error": "This sort of defect wasn't checked systematically, but donors' levels deeper than 0.1 eV were 0.4 eV from measured ones on average, and anion vacancies' 0.6 eV; any level at which the 4f shell of Nd gains or loses an electron is missing, and so is any charge that needs one; formation energies were 0.5 eV off for Schottky and Frenkel pairs, nearly all in halides, and a like calculation of neutral oxygen vacancies was 0.8 eV off."}, "notes": ["Charges from +2 to −4 were calculated, in a supercell of 48 atoms whose images lie 10.0 Å apart. There, at one mean-value k-point, away from Γ, VASP relaxed 25 defect structures with PBEsol, and then, with r²SCAN, the best at each charge that the defect held. A relaxation stops, often at its first step in the second functional, once it is predicted to gain under 4 meV more in the first or 8 meV in the second, and that gain is counted. One that runs out of steps may have up to 50 meV left. The size correction (after Kumagai and Oba) uses a static permittivity of 8.1 to 8.4 by axis.", "The remaining notes are on the crystal's structure and ground state.", "r²SCAN puts Cu's and Ag's filled d levels too high, so such a compound's gap is typically 0.6 to 1.1 eV too narrow, and can close."], "caution": "Some of these results are doubtful; see the notes after them.", "values": {"host_band_gap_eV": 2.85, "stable_charges": [2, 1, 0, -1], "transition_levels": [{"charges": "+2/+1", "above_valence_band_eV": 1.57, "below_conduction_band_eV": 1.28}, {"charges": "+1/0", "above_valence_band_eV": 1.95, "below_conduction_band_eV": 0.9}, {"charges": "0/-1", "above_valence_band_eV": 2.77, "below_conduction_band_eV": 0.08}], "formation_energy_with_fermi_level_at_valence_band_top_eV": {"+2": 0.67, "+1": 2.24, "0": 4.2, "-1": 6.97, "-2": 9.88, "-3": 13.17}, "formation_energy_with_fermi_level_in_mid_gap_eV": 3.52, "growth_for_these_energies": {"favours_the_defect": "most", "chemical_potentials_from_elements_at_0_K_eV": {"Nd": -4.1, "Cu": 0.0}, "in_equilibrium_with": ["the phases into which the crystal would decompose, in its place", "elemental Cu", "solid CuAlS₂ from the Materials Project", "solid CuAl₅Se₈ (structure by analogy)", "solid Nd₉Al₅Se₂₁ from the Materials Project"]}, "unpaired_electrons_outside_4f_shells": {"+2": 0, "+1": 1, "0": 0, "-1": 1}, "capture_of_a_carrier": {"charge_before": 1, "captures": "hole", "zero_phonon_line_eV": 1.57, "relaxation_energy_eV": 0.57, "mean_phonon_energy_meV": 32, "huang_rhys_factor": 17.7, "classical_barrier_to_nonradiative_capture_eV": 0.45, "emission_peak_if_radiative_eV": 1.01, "emission_width_at_300_K_eV": 0.43}}, "structure": {"cell": {"a": 11.871, "b": 5.365, "c": 5.369, "beta": 116.57}, "sites": [["Cu", "4c", 0.1321, 0, 0.8676], ["Al", "4c", 0.1274, 0.5205, 0.3839], ["Se", "2a", 0, 0.2625, 0], ["S", "2b", 0, 0.7578, 0.5], ["S", "4c", 0.2501, 0.2652, 0.7413]], "relaxed_in": "r²SCAN", "starting_structure": "a calculated one from the Open Quantum Materials Database"}, "ground_state": {"method": "r²SCAN", "program": "our DFT code", "energy_above_hull_meV_per_atom": 5, "magnetic_order": "none"}, "notes_on_the_results": {"notes": ["Aligned by the mean electrostatic potential, HSE06's valence-band top lies 0.79 eV below r²SCAN's, and its conduction-band bottom 0.03 eV above r²SCAN's, whose gap is 2.03 eV with the supercell's settings. Unless it is said below, a deep level stays put while those edges move, so its depth changes by that edge's shift.", "At a charge of +2, it has 3 S at 2.63 to 2.68 Å and 1 Se at 2.90 Å, where Cu had 3 S at 2.30 Å and 1 Se at 2.44 Å, and lies 0.5 Å off the site. At a charge of +1, with one unpaired electron and 57% of the atoms' spin on one Nd, it has 3 S at 2.64 to 2.75 Å, 1 Se at 2.97 Å and 1 Cu at 3.22 Å, where Cu had 3 S at 2.30 Å and 1 Se at 2.44 Å, and lies 0.6 Å off the site. At a charge of 0, it has 3 S at 2.65 to 2.74 Å, 1 Se at 3.00 Å, 2 Al at 3.10 Å and 1 Cu at 3.23 Å, where Cu had 3 S at 2.30 Å and 1 Se at 2.44 Å, and lies 0.7 Å off the site. At a charge of −1, with one unpaired electron and 48% of the atoms' spin on one Nd and one Al, it has 3 S at 2.67 to 2.76 Å, 1 Se at 2.98 Å and 2 Al at 3.12 Å, where Cu had 3 S at 2.30 Å and 1 Se at 2.44 Å, and lies 0.7 Å off the site, and 2 S atoms have moved 0.6 to 0.7 Å away from the defect's site.", "At a charge of −2 it or the atoms near it can rearrange, but the best such structure that was found misses being stable by 0.06 eV where it comes nearest: it has 3 S at 2.66 to 2.87 Å, 1 Se at 2.87 Å and 2 Al at 3.16 Å, where Cu had 3 S at 2.30 Å and 1 Se at 2.44 Å, and lies 0.6 Å off the site, and one Cu atom has moved 0.7 Å towards the defect's site.", "These energies put the crystal 5 meV per atom above its competing phases of other formulas, which is within the functional's error, so it is taken as level with them, which narrows the chemical potentials' range or fixes them.", "At a charge of +1 the defect can capture a hole from the valence-band top, which frees 1.57 eV. The atoms then move, by 4.4 amu^½ Å in mass-weighted distance, and give 0.57 eV to phonons, so the emission peaks at 1.01 eV. Of that relaxation, 0.07 eV is the correction for the cell's size, mostly for the ions' polarisation beyond it. The motion and its forces are only those within the cell. By the forces that set off that motion, the phonons' mean energy is 32 meV, and so the Huang–Rhys factor is 18. That makes the band 0.32 eV wide at half its height in the cold, and 0.43 eV at 300 K. The two states' parabolas cross 0.45 eV up, which is the classical barrier to capture without light. Any error in HSE06's gap passes into these energies. Stiff modes rule the phonons' mean energy, so the Huang–Rhys factor is a lower bound. This isn't the light of a transition within Nd's own d or f shells, which wasn't calculated. In our tests in GaN, this method's emission peaks were 0.15 to 0.9 eV too low.", "At a charge of −4 at least one starting structure didn't settle, or rearranged the whole cell, and is left out. The 4f electrons of Nd are held in the core, so any band edge, level or trapping that they would bring is left out.", "With the Fermi level at the valence-band top, the formation energy is 16.59 eV at a charge of −4. By these runs that charge is never stable, and in a larger cell the defect may not keep it.", "The level (0/−1) lies so near the conduction-band bottom that the charge −1 may not be stable. Only the nearest neighbours are listed, so longer bonds may be left out. HSE06 often makes so wide a gap too narrow, by a few tenths of an eV or, in the widest, by over 2 eV, so levels may lie further from one edge or both than is given, and one just inside the true gap may be missed. The edges' error also passes into the formation energies of charged states, and of those with a shallow or localised carrier."]}, "run_times": {"this_property": ["Our DFT code, r²SCAN single point (8 atoms, 60 k-points): 7 s on 4 vCPUs (AMD EPYC).", "Our DFT code, HSE06 single point with band energies (8 atoms, 60 k-points, bands at 2 k-points): 55 s on 16 vCPUs (AMD EPYC).", "Our DFT code, r²SCAN single point with band energies (8 atoms, 128 k-points, bands at 4 k-points): 12 s on 4 vCPUs (AMD EPYC).", "Our DFT code, r²SCAN DFPT Γ-point phonons, permittivity and Born charges with their ground state (8 atoms, 96 k-points, further k-points of its own for the field's response): 36 s on 16 vCPUs (AMD EPYC).", "pydefect, finite-size charge corrections, 28 runs: 1 to 3 s each on 4 vCPUs (AMD EPYC), summing to 57 s.", "Its runs, timed or not, include those on the perfect crystal, and any on an element, but not those behind its hull of competing phases."]}}